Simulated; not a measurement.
{"formula": "Ca2BeSi2O7", "space_group": "P-42_1m", "property": "Raman spectrum", "method": {"name": "harmonic modes at Γ, from force constants, Born charges and Raman tensors by perturbation theory in r²SCAN, with Placzek's formula for a powder's areas at 532 nm and 300 K, off resonance", "program": "The DFT code, with our own scripts for the modes, their symmetries and their areas", "known_error": "In our tests on 40 insulators, half of 110 measured Raman lines were met within 1.4%, and nine in ten within 7%; the line of largest area was the one that is measured strongest in 8 of 10 crystals (whose spectra we took from memory), and no efficiency was set against a measured one."}, "notes": ["Strongest means of largest area. Widths aren't calculated, and a narrow line may stand taller.", "Only a few kinds of bond are examined in naming a mode's motion, so it may also stretch others.", "The remaining notes are on the crystal's structure and ground state.", "The gap in r²SCAN is typically 20 to 30% too narrow, by our tests."], "values": {"lines_allowed_by_symmetry": 45, "strongest_line_cm-1": 911, "strongest_line_percent_of_area": 35, "strongest_line_efficiency_1e-9_per_cm_per_sr": 28, "total_efficiency_1e-9_per_cm_per_sr": 80, "lines": [{"frequency_cm-1": 93, "symmetry": "B1", "area_percent_of_strongest": 16, "kinetic_energy_and_motion": "Ca 94%"}, {"frequency_cm-1": 106, "symmetry": "E", "area_percent_of_strongest": 2, "kinetic_energy_and_motion": "O 67%, Ca 25%"}, {"frequency_cm-1": 155, "symmetry": "E", "area_percent_of_strongest": 3, "kinetic_energy_and_motion": "Ca 66%, O 23%"}, {"frequency_cm-1": 192, "symmetry": "A1", "area_percent_of_strongest": 5, "kinetic_energy_and_motion": "Ca 76%, O 19%"}, {"frequency_cm-1": 203, "symmetry": "E", "area_percent_of_strongest": "<1", "kinetic_energy_and_motion": "O 41%, Ca 32%, Si 27%"}, {"frequency_cm-1": 210, "symmetry": "B1", "area_percent_of_strongest": 6, "kinetic_energy_and_motion": "O 80%"}, {"frequency_cm-1": 217, "symmetry": "E", "area_percent_of_strongest": 1, "kinetic_energy_and_motion": "Ca 45%, O 37%, Si 16%"}, {"frequency_cm-1": 220, "symmetry": "A1", "area_percent_of_strongest": 5, "kinetic_energy_and_motion": "Ca 51%, O 34%, Si 15%"}, {"frequency_cm-1": 247, "symmetry": "E", "area_percent_of_strongest": 4, "kinetic_energy_and_motion": "O 58%, Ca 30%"}, {"frequency_cm-1": 250, "symmetry": "A1", "area_percent_of_strongest": 6, "kinetic_energy_and_motion": "Ca 42%, O 36%, Si 22%"}, {"frequency_cm-1": 252, "symmetry": "B2", "area_percent_of_strongest": "<1", "kinetic_energy_and_motion": "Ca 53%, O 43%"}, {"frequency_cm-1": 283, "symmetry": "E", "area_percent_of_strongest": 2, "kinetic_energy_and_motion": "Ca 62%, O 31%"}, {"frequency_cm-1": 298, "symmetry": "B2", "area_percent_of_strongest": "<1", "kinetic_energy_and_motion": "Ca 73%, O 24%"}, {"frequency_cm-1": 299, "symmetry": "B1", "area_percent_of_strongest": "<1", "kinetic_energy_and_motion": "O 70%, Be 15%"}, {"frequency_cm-1": 312, "symmetry": "A1", "area_percent_of_strongest": "<1", "kinetic_energy_and_motion": "O 83%"}, {"frequency_cm-1": 321, "symmetry": "E", "area_percent_of_strongest": 20, "kinetic_energy_and_motion": "O 96%"}, {"frequency_cm-1": 324, "symmetry": "B2", "area_percent_of_strongest": 6, "kinetic_energy_and_motion": "O 65%, Ca 22%"}, {"frequency_cm-1": 327, "symmetry": "A1", "area_percent_of_strongest": "<1", "kinetic_energy_and_motion": "O 74%, Ca 20%"}, {"frequency_cm-1": 329, "symmetry": "B1", "area_percent_of_strongest": 2, "kinetic_energy_and_motion": "O 94%"}, {"frequency_cm-1": 344, "symmetry": "E", "area_percent_of_strongest": 17, "kinetic_energy_and_motion": "O 76%, Si 16%"}, {"frequency_cm-1": 401, "symmetry": "B2", "area_percent_of_strongest": "<1", "kinetic_energy_and_motion": "O 54%, Si 25%, Ca 15%"}, {"frequency_cm-1": 414, "symmetry": "B2", "area_percent_of_strongest": "<1", "kinetic_energy_and_motion": "O 77%, Be 16%"}, {"frequency_cm-1": 424, "symmetry": "E", "area_percent_of_strongest": "<1", "kinetic_energy_and_motion": "O 74%"}, {"frequency_cm-1": 456, "symmetry": "E", "area_percent_of_strongest": "<1", "kinetic_energy_and_motion": "O 71%, Si 25%"}, {"frequency_cm-1": 463, "symmetry": "B1", "area_percent_of_strongest": 10, "kinetic_energy_and_motion": "O 68%, Si 32%"}, {"frequency_cm-1": 502, "symmetry": "E", "area_percent_of_strongest": "<1", "kinetic_energy_and_motion": "O 85%"}, {"frequency_cm-1": 503, "symmetry": "A1", "area_percent_of_strongest": 5, "kinetic_energy_and_motion": "O 92%"}, {"frequency_cm-1": 559, "symmetry": "B2", "area_percent_of_strongest": 1, "kinetic_energy_and_motion": "O 77%"}, {"frequency_cm-1": 561, "symmetry": "E", "area_percent_of_strongest": 1, "kinetic_energy_and_motion": "O 79%"}, {"frequency_cm-1": 625, "symmetry": "A1", "area_percent_of_strongest": 2, "kinetic_energy_and_motion": "O 66%, Si 34%"}, {"frequency_cm-1": 665, "symmetry": "A1", "area_percent_of_strongest": 57, "kinetic_energy_and_motion": "O 58%, Si 41%"}, {"frequency_cm-1": 668, "symmetry": "B1", "area_percent_of_strongest": 1, "kinetic_energy_and_motion": "Be 79%, O 21%; stretches Be–O"}, {"frequency_cm-1": 686, "symmetry": "B2", "area_percent_of_strongest": "<1", "kinetic_energy_and_motion": "O 51%, Si 49%"}, {"frequency_cm-1": 715, "symmetry": "E", "area_percent_of_strongest": "<1", "kinetic_energy_and_motion": "Be 73%, O 22%; stretches Be–O"}, {"frequency_cm-1": 738, "symmetry": "B2", "area_percent_of_strongest": "<1", "kinetic_energy_and_motion": "Be 55%, O 39%; stretches Be–O"}, {"frequency_cm-1": 744, "symmetry": "E", "area_percent_of_strongest": 1, "kinetic_energy_and_motion": "Be 65%, O 31%; stretches Be–O"}, {"frequency_cm-1": 847, "symmetry": "E", "area_percent_of_strongest": "<1", "kinetic_energy_and_motion": "O 79%; stretches Si–O"}, {"frequency_cm-1": 911, "symmetry": "A1", "area_percent_of_strongest": 100, "kinetic_energy_and_motion": "O 80%, Si 20%; stretches Si–O"}, {"frequency_cm-1": 913, "symmetry": "B2", "area_percent_of_strongest": "<1", "kinetic_energy_and_motion": "O 76%, Si 21%; stretches Si–O"}, {"frequency_cm-1": 921, "symmetry": "E", "area_percent_of_strongest": "<1", "kinetic_energy_and_motion": "O 54%, Si 45%; stretches Si–O"}, {"frequency_cm-1": 929, "symmetry": "B1", "area_percent_of_strongest": "<1", "kinetic_energy_and_motion": "O 62%, Si 37%; stretches Si–O"}, {"frequency_cm-1": 974, "symmetry": "E", "area_percent_of_strongest": "<1", "kinetic_energy_and_motion": "O 59%, Si 39%; stretches Si–O"}, {"frequency_cm-1": 1005, "symmetry": "A1", "area_percent_of_strongest": 5, "kinetic_energy_and_motion": "O 57%, Si 43%; stretches Si–O"}, {"frequency_cm-1": 1008, "symmetry": "B2", "area_percent_of_strongest": "<1", "kinetic_energy_and_motion": "O 51%, Si 48%; stretches Si–O"}, {"frequency_cm-1": 1011, "symmetry": "E", "area_percent_of_strongest": "<1", "kinetic_energy_and_motion": "O 75%, Si 19%; stretches Si–O"}], "optical_modes_by_where_symmetry_allows_them": {"Raman": "10A1 + 7B1", "Raman and infrared": "10B2 + 18E", "neither Raman nor infrared": "6A2"}, "mean_electronic_permittivity": 2.85}, "structure": {"cell": {"a": 7.411, "c": 4.984}, "sites": [["Ca", "4e", 0.164, 0.664, 0.4872], ["Be", "2a", 0, 0, 0], ["Si", "4e", 0.3526, 0.8526, 0.0397], ["O", "2c", 0, 0.5, 0.8338], ["O", "4e", 0.3598, 0.8598, 0.7185], ["O", "8f", 0.0863, 0.1647, 0.8185]], "relaxed_in": "r²SCAN", "starting_structure": "a measured one from the Crystallography Open Database"}, "ground_state": {"method": "r²SCAN", "program": "dft", "energy_above_hull_meV_per_atom": 0, "magnetic_order": "none"}, "notes_on_the_results": {"notes": ["In the vibration at 911 cm⁻¹, with the largest move of an atom taken as 0.1 Å, the first-order changes of length include −0.07 to +0.13 Å for Si–O (1.60 to 1.67 Å long, and changing most at 1.60), −0.07 Å for Be–O (1.65 Å long) and −0.05 to +0.02 Å for Ca–O (2.35 to 2.79 Å long, and changing most at 2.35).", "For the three strongest lines, the sites with at least 15% of the kinetic energy are: O3 (53%), O2 (27%) and Si (20%) in the A1 line at 911 cm⁻¹; Si (41%), O1 (29%) and O3 (17%) in the A1 line at 665 cm⁻¹; O2 (72%) and O3 (17%) in the E line at 321 cm⁻¹. An element's sites are numbered in the structure's order.", "Polar modes are given at their transverse frequencies, with only the Raman area that is scattered within about 15 cm⁻¹ of those. Their longitudinal and oblique waves scatter at other frequencies, up to 1107 cm⁻¹, and are left out of the lines, the total and the shares.", "A separate calculation of its harmonic spectrum, by frozen waves, found no imaginary mode at its own wavevectors."]}, "run_times": {"this_property": ["r²SCAN DFPT Γ-point phonons, permittivity and Born charges with their ground state (24 atoms, 45 k-points, further k-points of its own for the field's response): 30 s on 16 vCPUs (AMD EPYC).", "r²SCAN DFPT Raman tensors and χ⁽²⁾ with their ground state (24 atoms, 36 k-points, further k-points of its own for the field's response): 34 s on 16 vCPUs (AMD EPYC).", "Together these used 17 vCPU-minutes."]}}